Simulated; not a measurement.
{"formula": "Sc2ZrZn2", "space_group": "P4/mbm", "property": "optical response and colour of a metal", "method": {"name": "r²SCAN", "program": "dft", "known_error": "In our tests on 21 metals, its reflectance near 633 nm missed the measured one by 4 percentage points in the median, but by 19 to 28 in copper, TiN and AuAl₂, and in an earlier test by 38 in VN."}, "notes": ["The spectrum is that of independent particles, without local fields or spin–orbit coupling. The free electrons' damping isn't calculated, but taken as 0.1 eV. The transitions between bands are smeared by 0.1 eV, and their lifetimes, which would smooth peaks and dips, are left out.", "A reflectance is a flat surface's at normal incidence, and the colour is that of its mirror reflection in daylight. They and ε are means over polarisations. The film is free-standing and has that mean ε, and the sunlight is AM1.5G. The sphere is far smaller than the wavelength, and a value for a range is a mean over photon energy. The dip is the lowest clear local minimum from 390 to 750 nm, and its place is only rough.", "These are the figures of the magnetic order that is given, and can change much with that order. The plasma energy and colour can be far off if the moments are false.", "The lowest plasmon is taken as the first energy at which ε₁ rises through zero with an ε₂ under 2, or under 5 if that zero is sharp. The strongest peak of energy loss can lie far higher. Over 8 eV ε₁ often grazes zero, so the plasmon can be many eV wide, and another zero could have counted. Its energy hasn't been tested against measurement.", "The remaining notes are on the crystal's structure and ground state.", "r²SCAN can give a metal moments that are too large, or that the real one lacks, and can choose the wrong order."], "caution": "The crystal's structure or ground state is in some doubt; see the notes after the results.", "values": {"unscreened_plasma_energy_of_free_electrons_eV": 2.79, "least_unscreened_plasma_energy_over_polarisations_eV": 2.28, "polarisation_of_plasmon_and_onset": "along c", "lowest_plasmon_eV": 14.1, "interband_onset_eV": null, "reflectance_percent": {"450 nm": 42, "550 nm": 49, "633 nm": 59, "650 nm": 61}, "permittivity_at_633_nm": {"ε1": -6.5, "ε2": 12}, "dip_in_reflectance": {"wavelength_nm": 420, "reflectance_percent": 39}, "interband_ε2": {"0.5 eV": 91, "0.75 eV": 52, "1 eV": 42, "1.25 eV": 31, "1.5 eV": 22, "2 eV": 11, "3 eV": 9.9, "5 eV": 5.9}, "plasmonic_quality_−ε1/ε2_at_633_nm": 0.56, "colour_CIELAB": {"L*": 76, "a*": 4, "b*": 10, "C*": 11}, "sunlight_absorbed_by_an_opaque_piece_percent": 40, "daylight_through_a_10_nm_film_percent": 39, "width_of_hyperbolic_range_eV": 0.0, "absorption_of_a_small_sphere_in_water_um2_per_um3": {"400 to 700 nm": 23, "700 to 1350 nm": 5.4}, "mean_interband_ε2_from_800_to_2500_nm": 44}, "structure": {"cell": {"a": 7.726, "c": 3.339}, "sites": [["Sc", "4g", 0.1739, 0.6739, 0], ["Zr", "2b", 0, 0, 0.5], ["Zn", "4h", 0.376, 0.876, 0.5]], "relaxed_in": "r²SCAN", "starting_structure": "a calculated one from the Alexandria database"}, "ground_state": {"method": "r²SCAN", "program": "dft", "energy_above_hull_meV_per_atom": 94, "magnetic_order": "ferromagnetic", "kind_of_order_is_decided_in_this_method": false}, "notes_on_the_results": {"notes": ["The free electrons' plasma energy is 2.79 eV (2.3 across c and 3.6 along c). The plasmon is given for light polarised along c, where the crystal conducts best. That polarisation's ε₁ first rises through zero at 4.75 eV, but with an ε₂ of 6.3 that is too damped to count as a plasmon. The lowest zero that is sharp, or has little loss, is the plasmon at 14.10 eV.", "Up to 8 eV, the mean ε₂ of the transitions between bands has a local peak of 7.0 at 7.1 eV. For light polarised along c, the ε₂ of the transitions between bands is already over 1 at 0.3 eV, the lowest energy that is looked at, so no onset is given. A clear window, in which it stays under 1 just above the plasmon, is looked for only where the plasmon lies under 5 eV.", "At 633 nm, by axis, ε is −4.8 + 12i across c and −9.9 + 12i along c. Depending on the polarisation, it reflects 55% across c and 66% along c, a contrast of 11 points.", "The absorption of a small sphere of it in water has no strong, clear peak between 0.5 and 5 eV, but rises to 67 μm² per μm³ by 5 eV. The sphere's plasmon needs ε₁ near −3.5 and a small ε₂.", "From 5.00 eV to 6.45 eV, ε₁ is negative for one polarisation and positive for another, and that is the widest of several such stretches. But to count as hyperbolic it has to be larger in size than ε₂ in both, and no such range is 0.05 eV wide. Within that stretch it comes nearest at 5.75 eV, where ε is 1.2 + 5.0i across c and −1.2 + 5.1i along c.", "The remaining notes are on the crystal's structure and ground state.", "The magnetic order is undecided, since the lowest states are too close to rank with confidence."]}, "run_times": {"this_property": ["r²SCAN single point with independent-particle optics (10 atoms, 512 k-points, 152 bands, k·p interpolation between the k-points, spin-polarised): 1.7 min on 16 vCPUs (Intel Xeon)."]}}